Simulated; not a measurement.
{"formula": "NaFePO4", "space_group": "Pnma", "property": "magnetic ordering temperature, exchange couplings and magnons", "method": {"name": "r²SCAN+U (U = 2.5 eV on Fe) fit to collinear orders' energies, with a classical Monte Carlo", "program": "The DFT code and UppASD 6.0.2", "known_error": "On oxides and fluorides with a U it was mostly too low, and came within a quarter of the measured ordering temperature for 7 of 9 in our first test but only 1 of 11 in a second, where it gave 0.1 to 2 times the measured one, and it was far too high for a ferromagnetic iodide."}, "notes": ["These values belong to the calculated collinear order, which may well not be the real one, and another order would have others.", "The couplings are from the energies of collinear orders, with the relaxed crystal held. 15 runs were made, in cells of up to 56 atoms. The k-meshes have 16 to 36 points.", "The model leaves out anisotropy, which can hold a collinear order against a small gain.", "The Curie–Weiss temperature is much rougher than an ordering temperature, and can have the wrong sign where couplings compete.", "A coupling's neighbours are the number of such pairs that an atom of its first site has, on average.", "With the same couplings, quantum spins S would have mean-field and Curie–Weiss temperatures (S + 1)/S times as large as these classical ones.", "With a U the couplings and magnons may still be too strong. Classical spins order too low, which can hide that in the temperature.", "The remaining notes are on the crystal's structure and ground state.", "In our tests on oxides, the gap in r²SCAN with a U missed measured ones by 0.5 eV on average, and was about as often too wide as too narrow.", "r²SCAN+U can choose the wrong magnetic order, or give one to a crystal that really has none."], "caution": "Some of these results are doubtful; see the notes after them.", "values": {"neel_temperature_K": null, "mean_field_temperature_K": null, "curie_weiss_temperature_K": -8.9, "model_keeps_the_order": false, "magnon_bandwidth_meV": null, "mean_spins_with_what_they_induce_μB": {"Fe": 4.0}, "chief_couplings": [{"pair": "Fe–Fe", "distance_Å": 3.43, "neighbours": 2, "spins": "parallel", "J_meV": 0.86}, {"pair": "Fe–Fe", "distance_Å": 5.03, "neighbours": 2, "spins": "parallel", "J_meV": 0.14}, {"pair": "Fe–Fe", "distance_Å": 5.16, "neighbours": 4, "spins": "opposed", "J_meV": -0.02}, {"pair": "Fe–Fe", "distance_Å": 6.09, "neighbours": 4, "spins": "parallel", "J_meV": -0.45}, {"pair": "Fe–Fe", "distance_Å": 6.19, "neighbours": 4, "spins": "opposed", "J_meV": -0.58}, {"pair": "Fe–Fe", "distance_Å": 6.19, "neighbours": 4, "spins": "opposed", "J_meV": -0.02}]}, "structure": {"cell": {"a": 9.005, "b": 6.854, "c": 5.034}, "sites": [["Na", "4c", 0.1499, 0.25, 0.4707], ["Fe", "4a", 0, 0, 0], ["P", "4c", 0.3245, 0.25, 0.9664], ["O", "4c", 0.1519, 0.25, 0.9557], ["O", "4c", 0.3838, 0.25, 0.2543], ["O", "8d", 0.1204, 0.5673, 0.3203]], "relaxed_in": "r²SCAN+U (U = 2.5 eV on Fe)", "starting_structure": "a measured one from the Crystallography Open Database"}, "ground_state": {"method": "r²SCAN+U", "program": "dft", "energy_above_hull_meV_per_atom": 0, "magnetic_order": "antiferromagnetic"}, "notes_on_the_results": {"notes": ["They are fitted to E = −Σ J e·e over pairs of unit vectors, so a positive J favours parallel spins. There are 7 couplings, out to 6.9 Å, which take in those of longer bonds. Of the couplings, 1 is too small to tell from none, and taken as none. The fit misses the energies by 0.00 meV per spin, where those energies span 3.5 meV per spin. One of the orders lies 0.26 meV per spin below the calculated order.", "All of one atom's couplings add up to: Fe +2.73 meV. In such a sum each counts as positive where it favours this order. In the model, parallel spins lie 2.5 meV per spin above this order, with the structure held.", "Cooled in UppASD, the model ends in a spiral or canted state, 0.52 meV per spin below this order. That gain is 27.6% of the cooled state's energy. In that state the Fe–Fe pairs at 6.09 Å that are parallel in this order have a mean cosine of −0.65, and the Fe–Fe pairs at 6.19 Å that are opposed in this order have a mean cosine of −0.42.", "In a classical Monte Carlo (UppASD) the cooled state orders at 8.8 K, against 14 K in mean field. Since that state isn't the collinear order that was calculated, neither of its temperatures is given as a value.", "The remaining notes are on the crystal's structure and ground state.", "The lowest calculated mixture of competing phases rests on the fitted energy of Fe, with which that metal's compounds are usually off by 0.1 eV for each of its atoms, and seldom by over 0.3. Alloys and other metal-rich compounds of Fe are left out in r²SCAN+U, and one of them might lower the mixture."]}, "run_times": {"this_property": ["r²SCAN+U single point, 14 runs (spin-polarised): from 9 s (28 atoms, 36 k-points) to 44 s (56 atoms, 16 k-points) on 16 vCPUs (AMD EPYC), summing to 5.8 min.", "r²SCAN+U single point (28 atoms, 36 k-points, spin-polarised): 99 s on 4 vCPUs (AMD EPYC).", "UppASD, classical Heisenberg Monte Carlo temperature scan with the model's ground state (4 spins and 40 couplings per cell, supercells of some thousands of spins): 23 s on 16 vCPUs (AMD EPYC).", "Together these used 1.8 vCPU-hours."]}}